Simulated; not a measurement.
{"formula": "Na2RhO3", "space_group": "C2/m", "property": "orbital make-up of the electronic states", "method": {"name": "r²SCAN, with Löwdin's projections of the states", "program": "our DFT code", "known_error": "In our tests on 61 crystals, our DFT code and VASP agreed within 0.05 eV on a centre and 1 point on a share nine times in ten, but another choice of orbitals often changes a share by 10 to 60% of itself, and typically moves a centre by 0.1 eV, or by 0.3 for an early metal's d and 0.7 for a metal's p."}, "notes": ["Our DFT code projects the states on free atoms' orbitals, made orthogonal by Löwdin's method, and our own script averages over energy, so counts and shares are approximate.", "A shell's centre is the mean energy of the middle 80% of its filled states, over all its element's atoms, and its marks are the means around their 10% and 90% points. Its count includes its share of the bonds, so a formally empty shell has one too.", "What a shell has below the lowest energy that is counted, as in the 2s bands of N, O and F, is left out, so its count can be short.", "Energies are from the Fermi level, and states are counted down to −12 eV. A shell may have gaps between its marks, so its centre is a mean and needn't be a level. Weight in a distant band can pull a mark far out, and the centre too.", "Densities of states are of both spins, and are converged to about 5%, except beside narrow peaks and in dips. Those at the Fermi level are averaged over about 0.1 eV, so beside a steep edge they take in its tail.", "The rest of the states lies in shells that aren't named, such as most elements' outer s, or in no orbital, as between the atoms. Most metals' empty p shells aren't projected on, so their neighbours' counts and shares take in part of that weight.", "The remaining notes are on the crystal's structure and ground state.", "Without a U, r²SCAN can turn an insulating oxide or halide with moments into a metal.", "r²SCAN can give a metal moments that are too large, or that the real one lacks, and can choose the wrong order."], "caution": "The crystal's structure or ground state is in some doubt; see the notes after the results.", "values": {"filled_shells": {"Rh 4d": {"electrons_per_atom": 7.0, "centre_eV": -3.32, "lower_mark_eV": -6.1, "upper_mark_eV": -0.5}, "O 2p": {"electrons_per_atom": 5.0, "centre_eV": -3.62, "lower_mark_eV": -5.9, "upper_mark_eV": -1.3}}, "states_at_the_fermi_level_per_eV_per_atom": 0.14, "mean_states_per_eV_per_atom_in_ranges_from_the_fermi_level": {"−1.5 to 0 eV": 0.5, "−0.3 to 0 eV": 0.29, "0 to 0.3 eV": 0.35, "0 to 1.5 eV": 0.11}, "shares_at_the_fermi_level_percent": {"Rh 4d": 56, "O 2p": 41, "the rest": 4}, "states_at_the_fermi_level_per_eV_per_atom_of_its_element": {"Rh 4d": 0.46, "O 2p": 0.11}}, "structure": {"cell": {"a": 5.39, "b": 9.329, "c": 5.586, "beta": 109.2}, "sites": [["Na", "2a", 0, 0, 0], ["Na", "2d", 0, 0.5, 0.5], ["Na", "4g", 0, 0.3411, 0], ["Rh", "4h", 0, 0.167, 0.5], ["O", "4i", 0.2012, 0, 0.708], ["O", "8j", 0.2442, 0.1857, 0.2937]], "relaxed_in": "r²SCAN", "starting_structure": "a calculated one, made by putting other elements into a structure from the Materials Project or the Crystallography Open Database and relaxing it with the learned potential PET-OMat"}, "ground_state": {"method": "r²SCAN", "program": "our DFT code", "energy_above_hull_meV_per_atom": 0, "magnetic_order": "ferromagnetic", "kind_of_order_is_decided_in_this_method": false}, "notes_on_the_results": {"notes": ["Within 1.5 eV of the Fermi level the density of states, per eV and atom and averaged over about 0.1 eV, is highest (1.04) at −0.60 eV. It stays above half of that from −0.78 to −0.38 eV. Within 1.5 eV of the Fermi level it is lowest (0.000) at +1.15 eV.", "The remaining notes are on the crystal's structure and ground state.", "The magnetic order is undecided, since the lowest states are too close to rank with confidence.", "The ground state leaves out spin–orbit coupling, which is strong on Rh, and can change or remove the moments, and with them the order and any gap."]}, "run_times": {"this_property": ["Our DFT code, r²SCAN single point with density of states (12 atoms, 448 k-points, 2,925-point k-mesh for the density of states, spin-polarised): 2.2 min on 16 vCPUs (Intel Xeon)."]}}